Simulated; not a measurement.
{"formula": "Sc3Mg3PdAu2", "space_group": "P-62m", "property": "orbital make-up of the electronic states", "method": {"name": "r²SCAN, with Löwdin's projections of the states", "program": "our DFT code", "known_error": "In our tests on 61 crystals, our DFT code and VASP agreed within 0.05 eV on a centre and 1 point on a share nine times in ten, but another choice of orbitals often changes a share by 10 to 60% of itself, and typically moves a centre by 0.1 eV, or by 0.3 for an early metal's d and 0.7 for a metal's p."}, "notes": ["Our DFT code projects the states on free atoms' orbitals, made orthogonal by Löwdin's method, and our own script averages over energy, so counts and shares are approximate.", "A shell's centre is the mean energy of the middle 80% of its filled states, over all its element's atoms, and its marks are the means around their 10% and 90% points. Its count includes its share of the bonds, so a formally empty shell has one too.", "Energies are from the Fermi level, and states are counted down to −12 eV, or −17 for Sc 3d. A shell may have gaps between its marks, so its centre is a mean and needn't be a level. Weight in a distant band can pull a mark far out, and the centre too.", "Densities of states are of both spins, and are converged to about 5%, except beside narrow peaks and in dips. Those at the Fermi level are averaged over about 0.1 eV, so beside a steep edge they take in its tail.", "The rest of the states lies in shells that aren't named, such as most elements' outer s, or in no orbital, as between the atoms. Most metals' empty p shells aren't projected on, so their neighbours' counts and shares take in part of that weight.", "The d shell of Sc is wide enough to take in part of the neighbours' states, so its weight in the filled states and at the Fermi level can be too high.", "These states are calculated without spin–orbit coupling, which would split Au 5d."], "structure": {"cell": {"a": 7.299, "c": 3.856}, "sites": [["Sc", "3f", 0.4088, 0, 0], ["Mg", "3g", 0.7502, 0, 0.5], ["Pd", "1a", 0, 0, 0], ["Au", "2d", "1/3", "2/3", 0.5]], "relaxed_in": "r²SCAN", "starting_structure": "a calculated one from the Open Quantum Materials Database"}, "values": {"filled_shells": {"Sc 3d": {"electrons_per_atom": 1.9, "centre_eV": -1.74, "lower_mark_eV": -5.2, "upper_mark_eV": -0.1}, "Pd 4d": {"electrons_per_atom": 9.6, "centre_eV": -3.52, "lower_mark_eV": -4.0, "upper_mark_eV": -2.9}, "Au 5d": {"electrons_per_atom": 9.6, "centre_eV": -5.29, "lower_mark_eV": -5.7, "upper_mark_eV": -4.7}}, "states_at_the_fermi_level_per_eV_per_atom": 0.95, "mean_states_per_eV_per_atom_in_ranges_from_the_fermi_level": {"−1.5 to 0 eV": 0.51, "−0.3 to 0 eV": 0.92, "0 to 0.3 eV": 0.92, "0 to 1.5 eV": 0.84}, "shares_at_the_fermi_level_percent": {"Sc 3d": 58, "Pd 4d": 2, "Au 5d": 2, "the rest": 39}, "states_at_the_fermi_level_per_eV_per_atom_of_its_element": {"Sc 3d": 1.64, "Pd 4d": 0.15, "Au 5d": 0.076}}, "ground_state": {"method": "r²SCAN", "program": "our DFT code", "energy_above_hull_meV_per_atom": 17, "magnetic_order": "none"}, "notes_on_the_results": {"notes": ["Within 1.5 eV of the Fermi level the density of states, per eV and atom and averaged over about 0.1 eV, is highest (1.60) at +1.35 eV. Within 1.5 eV of the Fermi level it is lowest (0.26) at −1.20 eV."]}, "run_times": {"this_property": ["Our DFT code, r²SCAN single point with density of states (9 atoms, 324 k-points, 2,057-point k-mesh for the density of states): 19 s on 16 vCPUs (AMD EPYC)."]}}